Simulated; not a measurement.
{"step": "iPr-amd* + H2O* → HiPr-amd* + OH*", "abbreviations": {"HiPr-amd": "N,N'-diisopropylacetamidine, C8H18N2", "iPr-amd": "N,N'-diisopropylacetamidinate, C8H17N2"}, "face": "Cu(111)", "about": "Part of a network of reactions for the thermal atomic layer deposition of Cu on itself. The slab was cut from the crystal at rev-vdW-DF2's lattice (a = 3.608 Å), and is 6.2 Å thick, with its lowest 50% of atoms held. In rev-vdW-DF2's tests of this slab with Cl, CO and an adatom, a finer k-mesh than the energies' moved an energy of adsorption by up to 0.02 eV (1.4%), a wider cell (where the site was the same) by 0.03 eV (2.2%), and more held layers by 0.04 eV (3.0%), where the percentages are of those energies' mean size.", "method": "Plane-wave PAW DFT in our DFT code. rev-vdW-DF2 made the structures and vibrations, from starts that learned potentials proposed, and r²SCAN+rVV10, optB88-vdW and RPBE are single points on those structures. optB88-vdW is close kin to rev-vdW-DF2, so their agreement shows little, and RPBE has no dispersion, so it binds large fragments too weakly. A star marks what is adsorbed. Each fragment is alone in its cell on a clean face, where a film that grows is crowded and rough. Energies are electronic, with no zero-point energy unless they say so. The slab is Cu100, with its lowest 50 atoms held, in a cell of 1.41 nm² by 25 Å, with a dipole correction. Its k-mesh is 2×2 shifted for structures and 3×3 shifted for energies, which are extrapolated from a Gaussian smearing of 0.2 eV. Each energy had a search for lower electronic states. rev-vdW-DF2's also tested for a magnet, and the other methods have spin only where it found one. Wavenumbers are with the slab held still, so by the reduced mass the stretch of a bond to one of its atoms is too low, by up to about half where that atom is much the lighter. Reactants and products are each at their lowest found, and apart, from runs that aren't among those timed here. Atoms count as bonded within 1.22 times the sum of their covalent radii plus 0.1 Å, and hollows of different stacking aren't told apart.", "search": "The learned potential PET-MAD began 18 scans and 40 guesses with the bonds half made, and refined the lowest, which it also tried at 24 other places. Another learned potential climbed from 32 copies of the lowest tops. DFT tried 3 of the lowest paths, and a lower one may exist. Moves between sites and conformers are taken to be faster than the step. One calculator jumped between all these structures, which is the likely cause of any warning on its trajectory's energy.", "known_errors": ["Against 15 barriers of small molecules on Ru, Rh, Ir and NiAl, derived from measurements (three are those of functionals that match molecular beams, one of them RPBE), the mean absolute error was 0.41 eV (46% of the mean size) in rev-vdW-DF2, 0.50 (55%) in r²SCAN+rVV10, 0.35 (39%) in optB88-vdW and 0.16 (18%) in RPBE. On average rev-vdW-DF2 put the 7 from the gas 0.56 eV (77%) too low, the 5 splittings on the surface 0.29 eV (31%) too low and the 3 recombinations 0.28 eV (22%) too high. In rev-vdW-DF2, 29 differences between them of over 0.2 eV (0.87 on average) were 58% off, and 86% had the right sign. So rev-vdW-DF2 missed our pass mark (0.2 eV and 25%, with differences under 50% off and 85% right in sign). RPBE met it. Trends between faces are barely tested. No measured case had a halogen, a precursor or a large ligand, or was on Mo or a silicide.", "A random 162 steps were searched again on PET-MAD alone, about three times as hard and from another seed. In rev-vdW-DF2 its top was over 0.1 eV lower (about 14% of a typical barrier) in 24, and that much higher in 11. Only 10 of the lower ones were converged saddles that lead to the products, and those were at most 0.5 eV lower.", "As a test of the program alone, VASP made r²SCAN+rVV10 single points on the same structures for 1099 steps of smaller fragments without spin. Its barriers differed from our DFT code's by a mean 0.004 eV (0.6% of their mean size), and by at most 0.03."], "outcome": "The top is a saddle that was converged on DFT's forces, with a negative curvature along its mode. DFT relaxations from its two sides gave the structures before and after it. Those could stop at 0.05 eV/Å, so either may be a shelf and no true minimum.", "top_above_the_reactants_eV": {"rev-vdW-DF2": 0.15, "r²SCAN+rVV10": 0.11, "optB88-vdW": 0.15, "RPBE": 0.4, "range": "0.29 eV, 143% of their mean size (0.04 eV without RPBE)"}, "reaction_energy_eV": {"rev-vdW-DF2": -0.18, "r²SCAN+rVV10": -0.24, "optB88-vdW": -0.21, "RPBE": -0.24, "range": "0.06 eV, 28% of their mean size (0.06 eV without RPBE)", "signs": "agree"}, "rates": {"about": "By transition-state theory, at kT/h over the highest in free energy of the top and the two sides, with no tunnelling, diffusion or count of equivalent paths. Where two fragments meet, a constant is per site, and is to be multiplied by both coverages. The adsorbate's atoms vibrate harmonically on a rigid slab, with imaginary modes and those under 50 cm⁻¹ raised to that, which understates the entropy of what is loosely bound.", "°C": [200, 300, 400], "forward": {"rev-vdW-DF2_zero_point_change_to_the_top_eV": -0.07, "rev-vdW-DF2_prefactor_over_the_top_at_300_°C_per_s": "8.5e+10", "log10_rate_constant_per_s": {"rev-vdW-DF2": [10.1, 10.2, 10.3], "r²SCAN+rVV10": [10.6, 10.6, 10.6], "optB88-vdW": [10.1, 10.2, 10.2], "RPBE": [7.4, 8.0, 8.4], "range": [3.2, 2.6, 2.2], "range_without_RPBE": [0.5, 0.4, 0.4]}}, "backward": {"rev-vdW-DF2_zero_point_change_to_the_top_eV": -0.1, "rev-vdW-DF2_prefactor_over_the_top_at_300_°C_per_s": "1.3e+12", "log10_rate_constant_per_s": {"rev-vdW-DF2": [9.7, 10.2, 10.4], "r²SCAN+rVV10": [9.5, 10.0, 10.3], "optB88-vdW": [9.4, 9.9, 10.2], "RPBE": [6.4, 7.4, 8.1], "range": [3.3, 2.8, 2.3], "range_without_RPBE": [0.3, 0.3, 0.2]}}}, "in_rev-vdW-DF2": {"apart": {"iPr-amd*": "N to 1 Cu (×2)", "H2O*": "no bond to the slab", "HiPr-amd*": "N to 1 Cu", "OH*": "O to 3 Cu"}, "along_the_path": {"before": {"eV_against_the_top_on_the_structures_mesh": -0.19, "parting_O28–H30_Å": 0.99, "forming_N17–H30_Å": 1.92, "bonded": "N to 1 Cu (×2); O to 1 Cu"}, "top": {"eV_against_the_top_on_the_structures_mesh": 0.0, "parting_O28–H30_Å": 1.14, "forming_N17–H30_Å": 1.37, "bonded": "N to 1 Cu (×2); O to 2 Cu"}, "after": {"eV_against_the_top_on_the_structures_mesh": -0.18, "parting_O28–H30_Å": 1.64, "forming_N17–H30_Å": 1.05, "bonded": "N to 1 Cu; O to 2 Cu"}}, "at_the_top": {"bonds_to_the_slab_Å": {"N6–Cu(s)": [2.02], "N17–Cu(s)": [2.14], "O28–Cu(s)": [2.14, 2.19]}, "own_bonds_Å": {"C1–C5": 1.51, "C5–N6": 1.32, "N6–C7": 1.49, "C7–C9": 1.53, "C7–C13": 1.53, "C5–N17": 1.38, "N17–C18": 1.5, "C18–C20": 1.53, "C18–C24": 1.53, "O28–H30": 1.14}, "bader_charge_e": -0.52, "bader_charges_e": {"C1": 0.02, "C5": 0.98, "N6": -1.11, "C7": 0.33, "C9": 0.02, "C13": 0.02, "N17": -1.09, "C18": 0.31, "C20": 0.01, "C24": 0.02, "O28": -1.16}, "work_function_eV": {"clean": 5.04, "with_it": 3.79}, "d_band_centre_of_the_bonded_atoms_when_clean_eV": -2.45, "largest_move_of_a_slab_atom_Å": 0.18, "wavenumbers_cm-1": "434i 36 52 59 64 88 106 122 140 147 161 173 187 198 217 226 256 265 294 315 352 383 395 403 407 423 453 557 569 656 673 719 776 811 856 893 897 920 929 930 988 1004 1017 1103 1109 1116 1121 1148 1167 1270 1273 1279 1304 1319 1339 1347 1354 1365 1370 1383 1415 1424 1425 1431 1437 1441 1446 1449 1454 1465 1492 1585 2713 2746 2925 2931 2936 2946 2969 2990 2993 2998 3007 3007 3013 3019 3022 3067 3108 3628", "structure_Å": "C1 0.00 0.00 4.31; H2 -1.01 0.43 4.34; H3 -0.03 -0.95 4.85; H4 0.67 0.67 4.85; C5 0.43 -0.19 2.88; N6 0.05 -1.24 2.18; C7 -0.59 -2.43 2.80; H8 -0.82 -3.07 1.92; C9 0.39 -3.26 3.63; H10 0.70 -2.77 4.57; H11 -0.08 -4.22 3.90; H12 1.29 -3.47 3.04; C13 -1.96 -2.20 3.46; H14 -1.90 -1.83 4.49; H15 -2.55 -1.49 2.86; H16 -2.51 -3.15 3.48; N17 1.24 0.74 2.27; C18 1.53 2.07 2.89; H19 1.96 2.64 2.03; C20 0.31 2.88 3.32; H21 -0.52 2.77 2.60; H22 0.58 3.95 3.34; H23 -0.07 2.62 4.32; C24 2.65 2.06 3.93; H25 2.90 3.09 4.20; H26 2.39 1.53 4.86; H27 3.56 1.60 3.52; O28 3.40 -0.40 1.76; H29 3.97 -0.79 2.44; H30 2.44 0.10 2.12; Cu(s) 0.16 -1.41 0.18; Cu(s) 1.32 0.86 0.13; Cu(s) 2.75 -1.50 0.03; Cu(s) 4.03 0.80 0.04"}}, "notes": ["Whatever has over nine atoms other than H is in a wider cell than the rest. Each energy is taken against its own cell's clean slab."], "run_times": ["a search for a fragment's poses with the learned potential PET-MAD (127 atoms): 1,920 s on 16 vCPUs (Intel Xeon).", "a search for a step's saddles with the learned potential PET-MAD (130 atoms): 1,691 s on 16 vCPUs (AMD EPYC).", "rev-vdW-DF2 search for a saddle and its ends in our DFT code, with the learned potential PET-MAD choosing the steps (130 atoms): 2,113 s on 16 vCPUs (AMD EPYC).", "rev-vdW-DF2 relaxation of a slab in our DFT code (100 atoms): 52 s on 16 vCPUs (AMD EPYC).", "rev-vdW-DF2 single point on a slab in our DFT code, with a search for lower electronic states, 3 runs (100 to 130 atoms): 39 to 1,616 s each on 16 vCPUs (AMD EPYC, Intel Xeon).", "r²SCAN+rVV10 single point on a slab in our DFT code, with a search for lower electronic states, 2 runs (100 to 130 atoms): 264 to 1,526 s each on 16 vCPUs (AMD EPYC, Intel Xeon).", "optB88-vdW single point on a slab in our DFT code, with a search for lower electronic states, 2 runs (100 to 130 atoms): 133 to 194 s each on 16 vCPUs (AMD EPYC, Intel Xeon).", "RPBE single point on a slab in our DFT code, with a search for lower electronic states, 2 runs (100 to 130 atoms): 88 to 118 s each on 16 vCPUs (AMD EPYC, Intel Xeon).", "searches for saddles and their ends with a learned potential, and not DFT (130 atoms): 25 s on one shared H100.", "rev-vdW-DF2 force constants of an adsorbate by finite differences in our DFT code, 5 runs (130 atoms): 1,298 to 1,966 s each on 16 vCPUs (AMD EPYC, Intel Xeon)."]}